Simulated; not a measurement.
{"formula": "ZnMnF4", "space_group": "Pnc2", "property": "band gap and magnetic moments under pressure", "method": {"name": "r²SCAN+U (U = 1.7 eV on Mn), from cells of slightly less and more volume with the shape and atoms relaxed, at 0 K", "program": "dft", "known_error": "In our tests of r²SCAN on nine mostly stiff crystals without moments, the gap's dE/d ln V was on average 1.0 eV from the measured one and its dE/dP 7 meV per GPa, though a soft crystal's error per GPa can be many times that, and those tests say nothing of a magnet's slopes."}, "notes": ["The remaining notes are on the crystal's structure and ground state.", "In our tests on five chlorides and bromides, the gap in r²SCAN with a U was up to 1.5 eV too narrow. We have tested no fluoride, whose gap may be several eV too narrow.", "r²SCAN+U can choose the wrong magnetic order, or give one to a crystal that really has none."], "caution": "Some of these results are doubtful; see the notes after them.", "structure": {"cell": {"a": 5.258, "b": 4.83, "c": 5.726}, "sites": [["Zn", "2a", 0, 0, 0], ["Mn", "2b", 0.5, 0, 0.3369], ["F", "4c", 0.1631, 0.2385, 0.2721], ["F", "4c", 0.3202, 0.7184, 0.5535]], "relaxed_in": "r²SCAN+U (U = 1.7 eV on Mn)", "starting_structure": "a calculated one from the Alexandria database"}, "values": {"gap_slope_with_pressure_meV_per_GPa": -5.6, "gap_slope_with_log_volume_eV": 0.52, "least_direct_gap_slope_with_log_volume_eV": 0.69, "log_moment_slope_with_log_volume": 0.04, "hydrostatic_bulk_modulus_GPa": 93.8}, "ground_state": {"method": "r²SCAN+U", "program": "dft", "energy_above_hull_meV_per_atom": 5, "band_gap_eV": 3.32, "magnetic_order": "antiferromagnetic"}, "notes_on_the_results": {"notes": ["With 2% less and more volume (steps of 0.02 in ln V), and the shape and atoms relaxed, in the same magnetic order, the pressure changes by +1.93 and −1.82 GPa, which is a bulk modulus of 93.8 GPa. Each 1% of volume changes a by 0.31%, b by 0.25% and c by 0.44%.", "The r²SCAN+U gap changes by −10 meV when squeezed and by +11 meV when stretched, so dE/d ln V is 0.52 eV and dE/dP is −5.6 meV per GPa.", "The least direct gap changes by −14 meV when squeezed and by +14 meV when stretched, so its dE/d ln V is 0.69 eV and its dE/dP is −7.4 meV per GPa.", "The integral of the spin density's size, which is 0.82 μB per atom, changes by −0.07% when squeezed and by +0.07% when stretched, so d ln m/d ln V is 0.04.", "A slope of under 1 eV in the volume is within the method's error, so even its sign is unsure."]}, "run_times": {"this_property": ["r²SCAN+U relaxation in a fixed cell, 8 runs (12 atoms, 256 k-points, spin-polarised): from 22 s (1 step) to 37 s (4 steps) on 16 vCPUs (AMD EPYC), summing to 4.2 min.", "r²SCAN+U single point with band energies, 3 runs (12 atoms, 256 k-points, spin-polarised): from 16 s (bands at 46 k-points) to 21 s (bands at 70 k-points) on 16 vCPUs (AMD EPYC), summing to 56 s.", "Together these used 81 vCPU-minutes."]}}